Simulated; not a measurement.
{"material": "amorphous Ge₃₀Sn₉Te₆₁", "family": "infrared chalcogenide glasses", "design": {"base": "Te", "second": "Sn", "second_percent": 9, "third": "Ge", "third_percent": 30, "fourth": null, "fourth_percent": 0}, "nominal_atomic_percent": {"Ge": 30.0, "Sn": 9.0, "Te": 61.0}, "method": "One cell of this glass, which learned potentials quenched from the melt and DFT then relaxed. One cell's values scatter about the glass's. The melts were cooled under a load, which was chosen to bring six trial glasses near their measured densities. So fast a quench leaves more disorder than a real glass has, and the composition may really crystallise or unmix. VASP then calculated the cells in r²SCAN+rVV10 at one k-point, without spin. A cell counts as relaxed if no force is over 0.15 eV/Å. A learned potential proposes how the ions follow a strain or a field, and directions in which it slides are pinned. That can leave one cell's modulus a fifth too high. The moduli are Voigt's averages, an upper bound. Neighbours are counted within 0.4 Å of the sum of their covalent radii but not across four-membered rings, and their means are over the atoms. The mean bond length averages each kind of bond's median. The formation energy is from the elements' crystals and molecules, whose runs had their own cutoff and k-meshes, with no correction. The electrons' responses are plain r²SCAN's. The spectrum is of independent electrons on a finer mesh, with the empty bands raised by HSE06's shift. Tauc's line is fitted where α is 100,000 to 400,000 per cm. The index is at 1550 nm, from that spectrum alone. The index leaves out the defects' absorption, below the Tauc gap or under 0.25 eV in r²SCAN. A nearly gapless cell's index can be a fifth from the others'.", "check_against_measurements": {"summary": "Against measurements on chalcogenide films and glasses, this method's mean error, and its root-mean-square error in a change, were: density 3% low and 4% (32 cases, and 1 with no value); Young's modulus 14% low and 20% (32 cases); index 7% high and 11% (18 cases); dielectric constant κ 4% high and 24% (8 cases, and 2 with no value); Tauc gap 22% low and 29% (27 cases). Over amorphous materials of all sorts, they were 1% high and 2% for 50 bond lengths, and 1% high and 13% for 53 coordination numbers. Between like materials the Tauc gap did no better than predicting no change. There were too few cases to judge dielectric constant κ. No formation energy or thermal conductivity was compared.", "properties": {"density": {"bar": "met", "least_change_taken_as_resolved": "10%"}, "Young's modulus": {"bar": "missed, with an error in a change of 20%, against a bar of 13% and 44% for predicting no change", "least_change_taken_as_resolved": "22%"}, "refractive index": {"bar": "missed, with an error in a change of 11%, against a bar of 3.5% and 22% for predicting no change", "least_change_taken_as_resolved": "13%"}, "mean bond length": {"bar": "missed, with an error in a change of 2.7% among films, against a bar of 2% and 22% for predicting no change", "least_change_taken_as_resolved": "4%"}, "mean coordination number": {"bar": "missed, with an error in a change of 13% (15% among films), against a bar of 10% and 69% for predicting no change", "least_change_taken_as_resolved": "17%"}}, "failed": {"Tauc gap, between like materials": "an error in a change of 29%, against a bar of 9% and 24% for predicting no change"}}, "atoms_in_the_cell": {"Ge": 30, "Sn": 9, "Te": 61}, "density_g_per_cm3": 5.56, "youngs_modulus_gpa": 23.259, "mean_coordination": 2.82, "mean_bond_length_angstrom": 2.753, "formation_energy_ev_per_atom": 0.005, "refractive_index": 4.741, "tauc_gap_ev": 0.368, "bulk_modulus_gpa": 20.01, "shear_modulus_gpa": 8.903, "electronic_dielectric_constant": 18.283, "hse06_gap_between_levels_at_gamma_ev": 0.587, "failures": [], "structure_from_the_learned_potential": {"cubic_cell_side_angstrom": 14.785, "positions_angstrom": {"Ge": [[5.876, 6.316, 7.738], [5.359, 4.765, 3.352], [5.368, 12.23, 7.815], [5.688, 1.845, 12.909], [13.598, 2.346, 0.045], [2.706, 7.213, 3.445], [10.658, 13.168, 6.879], [4.381, 3.793, 10.547], [12.409, 1.704, 11.398], [1.697, 8.899, 0.07], [12.541, 10.49, 4.866], [4.752, 0.356, 2.249], [0.339, 0.072, 2.073], [6.828, 9.216, 9.708], [10.775, 4.146, 3.735], [7.576, 14.114, 10.592], [12.413, 8.995, 13.861], [7.119, 11.633, 0.618], [8.38, 1.413, 4.558], [9.887, 6.673, 0.353], [0.518, 11.149, 14.579], [12.898, 4.276, 7.043], [1.147, 8.886, 9.568], [7.616, 4.671, 2.063], [1.504, 13.666, 7.95], [12.872, 8.125, 8.004], [8.766, 8.829, 14.033], [12.381, 5.154, 12.199], [4.964, 9.367, 2.568], [9.524, 10.917, 7.409]], "Sn": [[9.524, 2.575, 13.677], [13.586, 6.375, 1.662], [2.031, 5.802, 7.63], [5.119, 14.461, 6.236], [2.325, 3.133, 13.8], [0.043, 3.236, 4.102], [11.604, 12.272, 0.946], [7.556, 12.3, 4.34], [1.966, 11.074, 5.022]], "Te": [[10.637, 12.362, 4.202], [14.425, 3.237, 11.908], [4.143, 8.099, 8.452], [14.418, 7.348, 13.733], [12.807, 5.735, 4.872], [0.35, 8.18, 6.74], [9.13, 3.724, 5.962], [5.693, 1.961, 4.353], [9.436, 6.398, 3.059], [0.588, 8.531, 2.776], [0.29, 13.804, 10.274], [13.334, 9.516, 10.124], [12.87, 0.373, 9.209], [2.638, 9.77, 12.042], [8.012, 6.714, 9.125], [11.61, 4.429, 14.768], [0.898, 6.203, 10.427], [6.997, 10.285, 6.714], [4.104, 8.87, 5.011], [5.672, 12.313, 10.397], [1.97, 0.916, 3.882], [3.575, 11.242, 1.409], [14.661, 12.262, 2.163], [0.808, 4.296, 1.388], [4.966, 2.762, 0.456], [11.385, 2.161, 6.733], [3.536, 1.413, 11.422], [5.284, 10.432, 13.846], [7.561, 9.849, 2.602], [4.505, 6.973, 1.502], [10.541, 3.416, 10.852], [2.528, 5.015, 4.756], [4.623, 3.968, 7.952], [11.679, 9.365, 1.557], [6.78, 6.146, 5.258], [14.677, 13.802, 5.856], [7.35, 14.645, 13.147], [3.139, 0.877, 7.782], [10.612, 7.944, 12.285], [11.693, 0.439, 13.556], [9.19, 11.54, 13.799], [13.05, 11.429, 13.128], [0.424, 3.225, 7.424], [1.072, 0.472, 14.397], [10.049, 13.227, 10.199], [12.843, 1.211, 2.56], [7.874, 14.388, 7.052], [12.152, 5.837, 9.003], [7.604, 5.458, 14.371], [2.162, 12.402, 12.971], [7.337, 1.506, 9.171], [7.388, 14.039, 1.749], [4.377, 12.734, 4.146], [3.334, 5.886, 11.766], [13.14, 11.832, 7.225], [6.677, 8.395, 12.329], [6.855, 3.698, 11.399], [9.487, 10.472, 10.002], [8.856, 2.36, 1.958], [2.724, 11.313, 7.947], [10.855, 8.823, 6.318]]}}, "structure_relaxed_by_dft": {"cubic_cell_side_angstrom": 14.88, "positions_angstrom": {"Ge": [[5.92, 6.352, 7.816], [5.463, 4.781, 3.392], [5.353, 12.319, 7.899], [5.641, 1.871, 13.033], [13.537, 2.229, 14.873], [2.702, 7.077, 3.52], [10.803, 13.194, 6.436], [4.31, 3.867, 10.632], [12.53, 1.744, 11.434], [1.72, 8.906, 0.351], [12.715, 10.33, 5.016], [5.087, 0.376, 2.255], [0.261, 0.015, 2.011], [6.928, 9.218, 9.624], [10.918, 4.436, 3.891], [7.509, 14.202, 10.703], [12.449, 9.007, 13.879], [6.83, 11.964, 0.56], [8.524, 1.534, 4.565], [10.073, 6.817, 0.405], [0.522, 11.16, 14.658], [13.051, 4.36, 7.119], [0.951, 8.966, 9.777], [7.772, 4.866, 2.159], [1.572, 13.75, 7.769], [12.832, 8.178, 8.138], [8.688, 8.929, 14.123], [12.505, 5.25, 12.389], [4.979, 9.288, 2.598], [9.605, 11.084, 7.407]], "Sn": [[9.51, 2.621, 13.747], [13.602, 6.344, 1.583], [2.06, 5.896, 7.643], [5.347, 14.595, 6.356], [2.308, 3.147, 13.968], [14.854, 3.157, 4.144], [11.627, 12.343, 0.842], [7.598, 12.373, 4.338], [2.158, 11.118, 4.615]], "Te": [[10.713, 11.922, 3.978], [14.529, 3.312, 12.05], [4.397, 8.249, 8.75], [14.474, 7.34, 13.809], [13.045, 5.951, 5.068], [0.343, 8.445, 7.056], [9.227, 3.859, 6.093], [5.821, 2.014, 4.425], [9.552, 6.674, 3.155], [0.568, 8.458, 2.847], [0.351, 13.878, 10.103], [13.291, 9.61, 10.247], [13.032, 0.469, 9.176], [2.903, 9.957, 11.91], [8.134, 6.725, 9.086], [11.655, 4.387, 0.011], [0.835, 6.274, 10.489], [7.047, 10.413, 6.783], [4.097, 8.802, 5.051], [5.692, 12.328, 10.514], [1.884, 0.802, 3.9], [3.369, 11.071, 1.62], [14.665, 12.293, 2.102], [0.703, 4.233, 1.422], [5.048, 2.787, 0.514], [11.5, 2.263, 6.779], [3.507, 1.471, 11.484], [5.161, 9.767, 13.804], [7.486, 10.009, 2.493], [4.486, 6.914, 1.527], [10.605, 3.447, 10.978], [2.527, 4.854, 4.819], [4.572, 4.045, 8.036], [11.725, 9.419, 1.467], [6.83, 6.182, 5.317], [14.781, 13.873, 5.705], [7.274, 14.739, 13.265], [3.153, 0.918, 7.615], [10.546, 7.971, 12.374], [11.708, 0.415, 13.558], [9.077, 11.638, 13.938], [13.186, 11.44, 13.177], [0.489, 3.336, 7.606], [1.068, 0.404, 14.432], [10.025, 13.497, 10.266], [12.804, 1.09, 2.47], [8.084, 14.62, 7.161], [12.238, 5.841, 9.12], [7.837, 5.51, 14.496], [2.208, 12.438, 13.049], [7.27, 1.518, 9.271], [7.679, 14.224, 1.93], [4.563, 12.9, 4.236], [3.246, 5.917, 11.861], [13.13, 11.965, 7.201], [6.769, 8.142, 12.239], [6.758, 3.781, 11.583], [9.711, 10.779, 10.018], [9.138, 2.631, 2.117], [2.77, 11.4, 7.803], [10.828, 8.847, 6.429]]}}, "run_times": ["melt and quench on a learned NEP in LAMMPS, and an anneal on PET-MAD-S 1.6, 6 runs (100 atoms): 1,026 to 1,368 s each on 4 vCPUs (AMD EPYC).", "r²SCAN+rVV10 relaxation in VASP, 6 runs (100 atoms): 540 to 1,854 s each on 16 vCPUs (AMD EPYC, Intel Xeon).", "r²SCAN response to a field in VASP, with no result, 3 runs: 124 to 167 s each on 16 vCPUs (AMD EPYC).", "r²SCAN+rVV10 elastic constants in VASP, 6 runs (100 atoms): 1,029 to 1,962 s each on 16 vCPUs (AMD EPYC).", "HSE06 levels in VASP, 4 runs (100 atoms): 192 to 463 s each on 16 vCPUs (AMD EPYC).", "r²SCAN optical spectrum in VASP, 4 runs (100 atoms): 410 to 949 s each on 16 vCPUs (AMD EPYC, Intel Xeon).", "r²SCAN response to a field in VASP (100 atoms): 8,443 s on 16 vCPUs (AMD EPYC).", "r²SCAN+rVV10 force constants in VASP (100 atoms): 544 s on 16 vCPUs (Intel Xeon)."]}